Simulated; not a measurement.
{"formula": "Cs3Cr2Cl9", "space_group": "P6_3/mmc", "property": "magnetic ordering temperature, exchange couplings and magnons", "method": {"name": "r²SCAN+U+rVV10 (U = 1 eV on Cr) fit to collinear orders' energies, with a classical Monte Carlo", "program": "The DFT code and UppASD 6.0.2", "known_error": "On oxides and fluorides with a U it was mostly too low, and came within a quarter of the measured ordering temperature for 7 of 9 in our first test but only 1 of 11 in a second, where it gave 0.1 to 2 times the measured one, and it was far too high for a ferromagnetic iodide."}, "notes": ["These values belong to the calculated collinear order, which may well not be the real one, and another order would have others.", "The couplings are from the energies of collinear orders, with the relaxed crystal held. 8 runs were made, in cells of up to 56 atoms. The k-meshes have 8 to 32 points.", "The Curie–Weiss temperature is much rougher than an ordering temperature, and can have the wrong sign where couplings compete.", "A coupling's neighbours are the number of such pairs that an atom of its first site has, on average.", "With the same couplings, quantum spins S would have mean-field and Curie–Weiss temperatures (S + 1)/S times as large as these classical ones.", "With a U the couplings and magnons may still be too strong. Classical spins order too low, which can hide that in the temperature.", "The remaining notes are on the crystal's structure and ground state.", "In our tests on five chlorides and bromides, the gap in r²SCAN with a U was up to 1.5 eV too narrow.", "r²SCAN+U+rVV10 can choose the wrong magnetic order, or give one to a crystal that really has none."], "caution": "Some of these results are doubtful; see the notes after them.", "structure": {"cell": {"a": 7.155, "c": 17.73}, "sites": [["Cs", "2b", 0, 0, 0.25], ["Cs", "4f", "1/3", "2/3", 0.0771], ["Cr", "4f", "1/3", "2/3", 0.661], ["Cl", "6h", 0.5159, 0.0318, 0.25], ["Cl", "12k", 0.1776, 0.3552, 0.5914]], "relaxed_in": "r²SCAN+U+rVV10 (U = 1 eV on Cr)", "starting_structure": "a measured one from the Crystallography Open Database"}, "values": {"neel_temperature_K": null, "mean_field_temperature_K": 11, "curie_weiss_temperature_K": -15, "model_keeps_the_order": null, "magnon_bandwidth_meV": null, "mean_spins_with_what_they_induce_μB": {"Cr": 3.0}, "chief_couplings": [{"pair": "Cr–Cr", "distance_Å": 3.15, "neighbours": 1, "spins": "opposed", "J_meV": -2.44}, {"pair": "Cr–Cr", "distance_Å": 7.05, "neighbours": 3, "spins": "67% opposed", "J_meV": -0.2}, {"pair": "Cr–Cr", "distance_Å": 7.16, "neighbours": 6, "spins": "67% opposed", "J_meV": -0.13}]}, "ground_state": {"method": "r²SCAN+U+rVV10", "program": "dft", "energy_above_hull_meV_per_atom": 0, "magnetic_order": "antiferromagnetic"}, "notes_on_the_results": {"notes": ["They are fitted to E = −Σ J e·e over pairs of unit vectors, so a positive J favours parallel spins. There are 3 couplings, out to 7.2 Å, which take in those of longer bonds. The fit misses the energies by 0.01 meV per spin, where those energies span 3.4 meV per spin.", "All of one atom's couplings add up to: Cr +2.90 meV. In such a sum each counts as positive where it favours this order. In the model, parallel spins lie 3.4 meV per spin above this order, with the structure held.", "Cooled in UppASD, the model ends in a spiral or canted state, under 0.01 meV per spin below this order. That gain is 0.2% of the cooled state's energy. In that state the Cr–Cr pairs at 7.16 Å that are parallel in this order have a mean cosine of −0.31, and the Cr–Cr pairs at 7.16 Å that are opposed in this order have a mean cosine of −0.42. The gain is under twice what the fit misses its own energies by, so it doesn't show which state is really lower.", "In a classical Monte Carlo (UppASD) the cooled state orders at 1.1 K, against 11 K in mean field. Since that state isn't the collinear order that was calculated, only the mean-field figure, which is nearly the same for both, is given as a value. Many other orders have almost the same energy, and the order in which the simulated sample began may only be frozen in, so the Monte Carlo's figure is an upper bound."]}, "run_times": {"this_property": ["r²SCAN+U+rVV10 single point, 8 runs (spin-polarised): from 14 s (28 atoms, 32 k-points) to 27 s (56 atoms, 8 k-points) on 16 vCPUs (AMD EPYC), summing to 3.0 min.", "UppASD, classical Heisenberg Monte Carlo temperature scan with the model's ground state and spin waves (8 spins and 40 couplings per cell, supercells of some thousands of spins): 32 s on 16 vCPUs (Intel Xeon).", "Together these used 57 vCPU-minutes."]}}